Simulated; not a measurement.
{"formula": "GaNb2F11", "space_group": "Ibam", "property": "relaxed structure and formation energy", "method": {"name": "r²SCAN", "program": "dft", "known_error": "On oxides and halides in our tests, it missed measured formation enthalpies by 0.07 eV per atom and volumes by 1% on average. Its competing phases and elements may have used any of our builds. Put on one zero, their energies agreed within 0.13 meV per atom in nine of ten, but about one magnetic run in fifty ended in another state."}, "notes": ["A learned potential took the relaxation's first steps, and DFT finished it. No distortion of lower symmetry was looked for, except any that an order of spins or orbitals brings, so the crystal may be unstable against one.", "The hull is built from a list of measured and predicted phases of these elements, in the same method. Most of those were relaxed by a learned potential and then loosely by DFT, which in a few left the potential's cell as it was.", "In our tests the cohesive energies of 22 transition metals missed by 0.4 eV per atom on average, and a compound carries its elements' errors in proportion.", "A label such as F1 counts that element's sites, in the structure's order.", "The formation energy is relative to α-Ga, bcc Nb and F₂ molecules.", "Our list of phases has no other structure of this formula, so none was compared.", "The gap of a halide in r²SCAN is typically 25 to 35% too narrow, by our tests."], "values": {"formation_energy_eV_per_atom": -3.082, "energy_above_hull_meV_per_atom": 69, "cohesive_energy_eV_per_atom": 4.89, "band_gap_eV": 3.07, "gap_is_direct": false, "least_direct_gap_eV": 3.1, "density_g_per_cm3": 3.3, "volume_Å3_per_atom": 16.72, "magnetic_order": "none", "dimensions_of_bonding": 3, "is_polar": false, "nearest_neighbours_Å": {"Nb–F": 1.88, "Ga–F": 2.56}, "neighbours": {"Ga": "8 F (4 at 2.56 and 4 at 2.79 Å)", "Nb": "7 F at 1.88 to 2.31 Å", "F1": "2 Nb at 2.08 Å (180° apart)", "F2": "2 Nb at 1.95 and 2.31 Å (160° apart)", "F3": "1 Nb at 1.89 Å and 1 Ga at 2.56 Å (Nb–F–Ga 164°)", "F4": "1 Nb at 1.88 Å and 1 Ga at 2.79 Å (Nb–F–Ga 163°)"}, "lowest_mixture_of_other_formulas": [{"formula": "NbF5", "space_group": "C2/m", "share_of_atoms": 0.514, "formation_energy_eV_per_atom": -3.339, "structure_is_from": "the Materials Project"}, {"formula": "GaF3", "space_group": "R-3c", "share_of_atoms": 0.286, "formation_energy_eV_per_atom": -2.903, "structure_is_from": "the Materials Project"}, {"formula": "Nb2F5", "space_group": "Im-3m", "share_of_atoms": 0.2, "formation_energy_eV_per_atom": -3.022, "structure_is_from": "the Materials Project"}], "energy_above_that_mixture_meV_per_atom": 69}, "structure": {"cell": {"a": 7.945, "b": 10.219, "c": 11.53}, "sites": [["Ga", "4a", 0, 0, 0.25], ["Nb", "8j", 0.1113, 0.3154, 0], ["F", "4d", 0.5, 0, 0], ["F", "8j", 0.1316, 0.7095, 0], ["F", "16k", 0.1008, 0.1823, 0.1142], ["F", "16k", 0.2358, 0.402, 0.1158]], "relaxed_in": "r²SCAN", "before_relaxation": {"source": "a calculated one from the Alexandria database", "space_group": "Ibam", "cell": {"a": 8.257, "b": 10.542, "c": 11.154}, "sites": [["Ga", "4a", 0, 0, 0.25], ["Nb", "8j", 0.1047, 0.3167, 0], ["F", "4d", 0.5, 0, 0], ["F", "8j", 0.1296, 0.7062, 0], ["F", "16k", 0.1005, 0.1832, 0.1184], ["F", "16k", 0.2298, 0.3998, 0.1217]]}}, "notes_on_the_results": {"notes": ["Through its 8 F, Ga shares corners with 8 Nb. Through its 7 F, Nb shares corners with 4 Ga and 3 Nb.", "No moments survive from a start with parallel spins.", "The band gap is indirect, from the zone-boundary point k = (0, 0, 1) to Γ. The least direct gap lies at the zone-boundary point k = (0, 0, 1). Here k is in the reciprocal axes of the conventional cell."]}, "run_times": {"relaxation_and_ground_state": ["The learned potential PET-MAD, first guess at the structure, which DFT may not use (28 atoms): 19 s on 4 vCPUs (AMD EPYC).", "r²SCAN single point (28 atoms, 3×3×3 k-mesh, spin-polarised): 23 s on 4 vCPUs (AMD EPYC).", "r²SCAN relaxation, 2 runs (28 atoms): 16 s (3×3×3 k-mesh, 9 steps) and 16 s (96 k-points, 2 steps) on 16 vCPUs (AMD EPYC).", "r²SCAN single point with band energies (28 atoms, 3×3×3 k-mesh, bands at 53 k-points): 22 s on 16 vCPUs (AMD EPYC).", "r²SCAN single point with band energies (28 atoms, 3×3×3 k-mesh, bands at 8 k-points): 25 s on 4 vCPUs (AMD EPYC).", "Together these used 19 vCPU-minutes."]}}